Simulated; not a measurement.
{"formula": "RbAlF4", "space_group": "P4/mbm", "property": "effective masses", "method": {"name": "r²SCAN without spin–orbit coupling or phonons, as the bare bands' conductivity masses, averaged over each edge's carriers at 300 K", "program": "The DFT code and BoltzTraP2 26.3.1", "known_error": "We have no test on bands as narrow as its holes', whose masses depend strongly on the functional, and whose real carriers often hop as small polarons, while in our tests the electrons' masses of 12 semiconductors were 8% off HSE06's."}, "notes": ["A carrier's mass is the harmonic mean over directions.", "The distance to the next band is the least at one k-point, among the states within 0.1 eV of the edge.", "The remaining notes are on the crystal's structure and ground state.", "The gap of a halide in r²SCAN is typically 25 to 35% too narrow, by our tests."], "structure": {"cell": {"a": 5.112, "c": 6.287}, "sites": [["Rb", "2c", 0, 0.5, 0.5], ["Al", "2a", 0, 0, 0], ["F", "4e", 0, 0, 0.2804], ["F", "4g", 0.2054, 0.7054, 0]], "relaxed_in": "r²SCAN", "starting_structure": "a measured one from the Crystallography Open Database"}, "values": {"electron_mass_mₑ": 0.51, "electron_masses_by_direction_mₑ": {"in the ab plane": 0.51, "along c": 0.5}, "electron_density_of_states_mass_mₑ": 0.5, "effective_density_of_conduction_states_at_300_K_per_cm3": 8.9e+18, "conduction_bottom_at": "Γ", "distance_to_the_next_conduction_band_eV": 1.56, "hole_mass_mₑ": 5.2, "hole_masses_by_direction_mₑ": {"in the ab plane": 5.0, "along c": 5.7}, "hole_density_of_states_mass_mₑ": 9.6, "effective_density_of_valence_states_at_300_K_per_cm3": 7.5e+20, "valence_top_at": "Z", "distance_to_the_next_valence_band_eV": 0.0}, "ground_state": {"method": "r²SCAN", "program": "dft", "energy_above_hull_meV_per_atom": 0, "magnetic_order": "none"}, "notes_on_the_results": {"notes": ["Two bands meet at the valence top."]}, "run_times": {"this_property": ["r²SCAN single point with band energies (12 atoms, 64 k-points, bands at 45 k-points): 10 s on 4 vCPUs (AMD EPYC).", "r²SCAN single point with band energies, 4 runs (12 atoms, 64 k-points): from 6 s to 11 s (both of those: bands at 320 k-points) on 16 vCPUs (AMD EPYC), summing to 35 s.", "BoltzTraP2, band interpolation and Boltzmann transport (12 atoms, 5 bands, 500 irreducible k-points): 6 s on 4 vCPUs (AMD EPYC).", "Together these used 10 vCPU-minutes."]}}